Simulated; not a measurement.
{"formula": "LaRhPN", "space_group": "P4/nmm", "property": "band gap", "method": {"name": "HSE06, without phonons or spin–orbit coupling", "program": "dft", "known_error": "In our tests HSE06 closed several narrow gaps, of up to 0.3 eV, and an optical one of 0.75 eV. A zero can also be false where the real crystal has a lower symmetry."}, "notes": ["The calculation keeps the crystal's symmetry, so it could miss a gap that needs orbitals or charges to order, or atoms to pair."], "structure": {"origin_choice": 2, "cell": {"a": 3.92, "c": 8.229}, "sites": [["La", "2c", 0.25, 0.25, 0.3369], ["Rh", "2a", 0.75, 0.25, 0], ["P", "2c", 0.25, 0.25, 0.8417], ["N", "2c", 0.25, 0.25, 0.6369]], "relaxed_in": "r²SCAN", "starting_structure": "a calculated one from the Alexandria database"}, "values": {"band_gap_eV": 0.0}, "ground_state": {"method": "r²SCAN", "program": "dft", "energy_above_hull_meV_per_atom": 0, "band_gap_eV": 0.0, "magnetic_order": "none"}, "run_times": {"this_property": ["HSE06 single point with band energies (8 atoms, 128 k-points, bands at 7 k-points): 1.9 min on 16 vCPUs (AMD EPYC).", "HSE06 single point (8 atoms, 128 k-points): 30 s on 16 vCPUs (AMD EPYC).", "Together these used 38 vCPU-minutes."]}}